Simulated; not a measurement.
{"formula": "NbN", "space_group": "P-62m", "property": "plasma frequency and Fermi velocity", "method": {"name": "r²SCAN", "program": "The DFT code and BoltzTraP2 26.3.1", "known_error": "In our tests on 28 metals, its plasma frequencies missed the measured ones by 13% in the median and were mostly too high, most of all in the magnets Fe and FeSn, at 1.7 and 2.6 times the measured."}, "notes": ["BoltzTraP2 interpolated the bands from 252 irreducible k-points. The sums over the Fermi surface are at 300 K, without spin–orbit coupling. The plasma frequency is Drude's, unscreened. All electrons are taken to have one mean free path λ, which isn't calculated. Correlations that make electrons heavier are left out."], "structure": {"cell": {"a": 5.225, "c": 2.909}, "sites": [["Nb", "1a", 0, 0, 0], ["Nb", "2d", "1/3", "2/3", 0.5], ["N", "3f", 0.3907, 0, 0]], "relaxed_in": "r²SCAN", "starting_structure": "a calculated one from the Alexandria database"}, "values": {"plasma_frequency_eV": 3.07, "rms_fermi_velocity_1e5_m_per_s": 6.08, "resistivity_times_mean_free_path_1e-16_ohm_m2": 34.7, "lowest_plasma_frequency_eV": 2.99, "highest_plasma_frequency_eV": 3.11, "resistivity_times_mean_free_path_along_best_axis_1e-16_ohm_m2": 33.3, "resistivity_times_mean_free_path_along_worst_axis_1e-16_ohm_m2": 37.7}, "measured": ["Measured on NbN (Fm-3m): plasma energy 10.6 eV (film, ellipsometry).", "Measured on NbN (Fm-3m): plasma energy 9.15 eV (film, Drude-Lorentz fit to a published dielectric function)."], "ground_state": {"method": "r²SCAN", "program": "dft", "energy_above_hull_meV_per_atom": 0, "magnetic_order": "none"}, "notes_on_the_results": {"notes": ["The plasma frequency is 3.11 eV in the ab plane and 2.99 along c, with a root mean square of 3.07. On their own k-mesh, these sums have 0.11 states per eV and atom at the Fermi level.", "The resistivity times λ is 33.3 × 10⁻¹⁶ Ω m² in the ab plane and 37.7 along c, with a harmonic mean of 34.7."]}, "run_times": {"this_property": ["r²SCAN single point with band energies, 3 runs (6 atoms, 896 k-points): from 9 s (bands at 108 k-points) to 16 s (bands at 320 k-points) on 4 vCPUs (AMD EPYC), summing to 38 s.", "BoltzTraP2, band interpolation and Boltzmann transport, 2 runs (6 atoms, 4 bands): 8 s (108 irreducible k-points) and 11 s (252 irreducible k-points) on 4 vCPUs (AMD EPYC).", "Together these used 3.8 vCPU-minutes."]}}